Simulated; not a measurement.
{"formula": "Pd4AgAu", "space_group": "Cmmm", "property": "optical response and colour of a metal", "method": {"name": "r²SCAN", "program": "dft", "known_error": "In our tests on 21 metals, its reflectance near 633 nm missed the measured one by 4 percentage points in the median, but by 19 to 28 in copper, TiN and AuAl₂, and in an earlier test by 38 in VN."}, "notes": ["The spectrum is that of independent particles, without local fields or spin–orbit coupling. The free electrons' damping isn't calculated, but taken as 0.1 eV. The transitions between bands are smeared by 0.1 eV, and their lifetimes, which would smooth peaks and dips, are left out.", "A reflectance is a flat surface's at normal incidence, and the colour is that of its mirror reflection in daylight. They and ε are means over polarisations. The film is free-standing and has that mean ε, and the sunlight is AM1.5G. The sphere is far smaller than the wavelength, and a value for a range is a mean over photon energy.", "The lowest plasmon is taken as the first energy at which ε₁ rises through zero with an ε₂ under 2, or under 5 if that zero is sharp."], "structure": {"cell": {"a": 3.948, "b": 12.048, "c": 3.959}, "sites": [["Pd", "4i", 0, 0.331, 0], ["Pd", "4j", 0, 0.1697, 0.5], ["Ag", "2a", 0, 0, 0], ["Au", "2c", 0.5, 0, 0.5]], "relaxed_in": "r²SCAN", "starting_structure": "a calculated one from the Alexandria database"}, "values": {"unscreened_plasma_energy_of_free_electrons_eV": 5.37, "least_unscreened_plasma_energy_over_polarisations_eV": 5.05, "polarisation_of_plasmon_and_onset": "none, as they are those of the mean ε", "lowest_plasmon_eV": null, "interband_onset_eV": null, "reflectance_percent": {"450 nm": 56, "550 nm": 63, "633 nm": 66, "650 nm": 67}, "permittivity_at_633_nm": {"ε1": -11, "ε2": 17}, "interband_ε2": {"0.5 eV": 71, "0.75 eV": 52, "1 eV": 39, "1.25 eV": 28, "1.5 eV": 24, "2 eV": 16, "3 eV": 10, "5 eV": 4.9}, "plasmonic_quality_−ε1/ε2_at_633_nm": 0.63, "colour_CIELAB": {"L*": 83, "a*": 0, "b*": 6, "C*": 6}, "sunlight_absorbed_by_an_opaque_piece_percent": 31, "daylight_through_a_10_nm_film_percent": 27, "width_of_hyperbolic_range_eV": 0.0, "absorption_of_a_small_sphere_in_water_um2_per_um3": {"400 to 700 nm": 19, "700 to 1350 nm": 4.1}, "mean_interband_ε2_from_800_to_2500_nm": 41}, "ground_state": {"method": "r²SCAN", "program": "dft", "energy_above_hull_meV_per_atom": 14, "magnetic_order": "none"}, "notes_on_the_results": {"notes": ["The free electrons' plasma energy is 5.37 eV (5.6 along a, 5.1 along b and 5.5 along c). The mean ε₁ first rises through zero at 7.18 eV, but with an ε₂ of 2.4 that is too damped to count as a plasmon. With such a loss a zero counts only if its width is under a fifth of its energy, and this one's width is 5.66 eV. The mean ε has no plasmon up to 24 eV.", "The mean ε₂ of the transitions between bands is already over 1 at 0.3 eV, the lowest energy that is looked at, so no onset is given.", "The absorption of a small sphere of it in water has no strong, clear peak between 0.5 and 5 eV, but rises to 101 μm² per μm³ by 5 eV. The sphere's plasmon needs ε₁ near −3.5 and a small ε₂.", "From 7.11 eV to 7.23 eV, ε₁ is negative for one polarisation and positive for another. But to count as hyperbolic it has to be larger in size than ε₂ in both, and no such range is 0.05 eV wide. Within that stretch it comes nearest at 7.16 eV, where ε is −0.04 + 2.4i along a, 0.05 + 2.4i along b and −0.05 + 2.4i along c."]}, "run_times": {"this_property": ["r²SCAN single point with independent-particle optics (6 atoms, 648 k-points, 324-point k-mesh for the optics, 106 bands, k·p interpolation between the k-points): 75 s on 4 vCPUs (AMD EPYC)."]}}